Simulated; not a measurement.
{"property": "capture of carriers at a defect's level", "host": "wurtzite AlN", "formula": "AlN", "space_group": "P6_3mc", "defect": "Hf on a site of Al next to an interstitial N", "symbol": "Hf_Al–N_i", "level": "(+2/+1)", "series": ["Capture at the levels of Hf_Al–N_i in wurtzite AlN", "Capture at the (+2/+1) level of Hf_Al in wurtzite AlN, alone and with a neighbouring defect", "Capture at the (+2/+1) level of N_i in wurtzite AlN, alone and with a neighbouring defect"], "method": "Every value is calculated by DFT, and not measured, in our plane-wave PAW DFT code. Each is under its method's name: the screened hybrid HSE06; DD-r²SCAN, which is r²SCAN with a share of 1/ε∞ = 0.236 of unscreened exact exchange; the middle-range hybrid HISS; or plain r²SCAN, whose gap is too narrow. The cell has 160 sites, on r²SCAN's lattice, with one mean-value k-point and smooth cutoffs centred on 480 eV (HSE06 and HISS) and 510 eV (DD-r²SCAN and r²SCAN). Each charge's start came from a search of many sites, shapes and spins in r²SCAN and HSE06, on an earlier build, or from further HSE06 relaxations that bettered it. HSE06 relaxed those starts. To find two states that a downhill path joins, one charge's structure is then given the other charge and relaxed. Each method relaxed both states at those spins, and followed each along the line through the minima, with closed shells kept unpolarised. Lower electronic states were searched for at both minima's structures, and not at the other points. The points take a looser SCF tolerance than the default, which moved a test's energy by under 0.2 meV. Where the carrier leaves its orbital on the defect, the difference of the two curves is extended as a straight line. Levels have Kumagai and Oba's correction (Phys. Rev. B 89, 195205), and count from that method's own band edges. The ions beyond the cell are added, as a second vibration that a point charge displaces, to the relaxation energies, Huang–Rhys factors, light, barriers and cross-sections. Cross-sections follow Alkauskas, Yan and Van de Walle (Phys. Rev. B 90, 075202), on each method's anharmonic curves. All take HSE06's electron–phonon coupling with the bands within 26 meV of the edge, uncorrected for the cell's charge, and a point charge's Sommerfeld factor at HSE06's harmonic mean mass. That analysis is by our own code. There is no spin–orbit coupling, dispersion term, vibrational entropy or narrowing of the gap by vibrations.", "lab_check": {"result": "This kind missed most of the marks that were set before it was compared with measurements. Only its levels passed. The figures are HSE06's, mostly for Si, Ge and GaN, and no gate oxide or silicon nitride was checked.", "levels": "Passed in HSE06 and DD-r²SCAN, and missed in the other two. 55 of 57 were found, and missed by 0.13 eV on average (10% of the gap), and by up to 0.67. DD-r²SCAN's missed by 0.13, HISS's by 0.18 and r²SCAN's by 0.28. Differences within a host missed by 0.14 eV, which is 90% of their mean size, though those over 0.2 eV had the right sign in 93% of pairs. The only three in oxides (Ga₂O₃ and ZnO) were all about 0.4 eV too shallow (34 to 71% of their depth). HSE06's gaps of GaN and AlN are 8% too narrow, and the other hybrids' 5 to 16% too wide. Oxides' gaps may be further off.", "relaxation_energies": "Missed. 20 were too large by 0.17 eV on average (53% of the measured mean), as an offset and not a factor, and the other hybrids' were larger still. In GaN about 0.07 eV of that comes from how the measured ones are defined. Changes within a host were good to 28%, and those over 0.1 eV had the right sign in 96% of pairs. Ten phonon energies were 37% too low, largely as they leave out the ions beyond the cell.", "light": "Missed. All 16 energies were too low, by 0.45 eV on average (17%; DD-r²SCAN's missed by 12% and HISS's by 11%) and by up to 1.3 in ZnO, though changes over 0.2 eV within a host all had the right sign. Ten widths in GaN were within 11% on average, but their order was unreliable.", "cross_sections": "Missed badly. 30 of 44 got a value. The 16 that release under three times their relaxation energy were off by a median factor of 10, and by up to 10⁵. The other 14 were off by a median factor of about 6,000, and by up to 10¹⁰ or more, nearly all too low, as were all 7 at attractive centres.", "barriers": "Missed. The cross-sections' own had a value for only 11, which missed by 0.02 eV on average, or as much as their size. Of the 16 classical barriers on the curves, 8 were under 0.1 eV, and the rest were 0.12 to 2.3 eV. So a high barrier or a small cross-section here doesn't show that the real capture is slow."}, "known_error": "A random sample, of 69 levels of 25 defects, was repeated in HSE06 in a cell about twice as large, at one k-point. In gaps over 2 eV the levels moved by 0.3% of the gap on average, the relaxation energies by 1.5% of their mean and the barriers by 5% of theirs. In narrower gaps those were 1.3%, 7% and 27%, the last mostly in a few cases. Cross-sections typically moved under twofold, but at worst by over 10⁵ (in Ge). By the later, fuller set of those repeats, about one in nine distances between the minima, and one in seven Huang–Rhys factors, moved by 10% or more. Searching 26 crossings in all coordinates changed their barriers by about 20% of their mean, and lowered 5 by over 0.1 eV. In a small cell, VASP's HSE06 repeated 172 sums of the two relaxation energies to 0.3% of their mean in the wider gaps, and to 0.5% in the narrower. In one more it ended in another electronic state, and was 55% higher. A barrier that rests on an extended curve is rough. Searching 61 defects again, with three times the random moves, found a lower state at 7 of their 183 stable charges (4%).", "definitions": "Q is the mass-weighted distance along the straight line from the higher charge's minimum (x = 0) to the lower's (x = 1). A charge's relaxation energy is its energy at the other's structure above its own minimum. Its phonon energy is from the cell's curvature along Q about that minimum, and its Huang–Rhys factor counts the phonons in its relaxation. A barrier on the curves is the least classical energy at which the two states meet, with the carrier at its band's edge. Tunnelling or a crossing off the line can make a real activation energy far lower, and a repulsive centre's field adds to it. Marcus's is (released − λ)²/4λ, for the mean relaxation energy λ, where the two are within twofold. A capture is inverted if it releases more than the final charge's relaxation energy. Light's energies are vertical ones, between the level and that band's edge. They're given where they lie in the gap and both charges keep the carrier on the defect, and don't show that it glows. A width is at half height, for a Gaussian. It takes one vibration along the line for all those in the cell, and so is narrower than they would give wherever soft and stiff ones both take part. A cross-section is for direct capture by many phonons alone, into one final structure, and is the coefficient over √(3kT/m), with the density-of-states mass. It leaves out capture through excited or hydrogen-like states, other vibrations, Auger capture and light, so a real one can be far larger. The carrier is taken to be in its band, though many oxides trap holes by themselves. A host's atom between the sites, with an empty site beside it, has sometimes just swung aside by about 1 Å, with its bonds whole. A small v is a vacancy.", "notes_with_values_in_HSE06_unless_they_name_another_method": ["Some of these results are doubtful; see the notes after them."], "band_gap_eV": {"HSE06": 5.59, "DD-r²SCAN": 6.65, "HISS": 6.62, "r²SCAN": 4.91}, "level_above_valence_band_eV": {"HSE06": 1.17, "DD-r²SCAN": 1.67, "HISS": 1.55, "r²SCAN": 0.69}, "distance_between_the_minima_u½Å": {"HSE06": 1.71, "DD-r²SCAN": 1.75, "HISS": 1.77, "r²SCAN": 1.62}, "longest_move_of_an_atom_Å": {"HSE06": 0.19, "DD-r²SCAN": 0.19, "HISS": 0.19, "r²SCAN": 0.19}, "part_of_each_relaxation_energy_from_ions_beyond_the_cell_eV": 0.2, "states": [{"charge": 2, "net_spin_μB": 2, "structure_in_HSE06": "One Hf lies on a 4-fold site of Al, with 5 N at 2.04 to 2.52 Å. One N lies 0.68 Å from a 4-fold site of N, with 1 N at 1.26 Å, 2 Al at 1.93 Å and 1 Hf at 2.52 Å. Those two atoms are 2.52 Å apart. Of the host's other atoms, these have drawn apart: N–Al from 1.89 to 2.62 Å and N–Al from 1.89 to 2.60 Å.", "relaxation_energy_eV": {"HSE06": 1.04, "DD-r²SCAN": 1.12, "HISS": 1.17, "r²SCAN": 0.9}, "phonon_energy_meV": {"HSE06": 49, "DD-r²SCAN": 50, "HISS": 51, "r²SCAN": 48}, "Huang_Rhys_factor": {"HSE06": 19.0, "DD-r²SCAN": 20.0, "HISS": 21.0, "r²SCAN": 16.0}}, {"charge": 1, "net_spin_μB": 1, "structure_in_HSE06": "One Hf lies on a 4-fold site of Al, with 5 N at 2.05 to 2.26 Å. One N lies 0.76 Å from a 4-fold site of N, with 1 N at 1.36 Å, 2 Al at 1.87 Å and 1 Hf at 2.26 Å. Those two atoms are 2.26 Å apart. Of the host's other atoms, these have drawn apart: N–Al from 1.89 to 2.58 Å and N–Al from 1.89 to 2.55 Å.", "relaxation_energy_eV": {"HSE06": 1.16, "DD-r²SCAN": 1.22, "HISS": 1.27, "r²SCAN": 1.06}, "phonon_energy_meV": {"HSE06": 55, "DD-r²SCAN": 55, "HISS": 55, "r²SCAN": 55}, "Huang_Rhys_factor": {"HSE06": 19.0, "DD-r²SCAN": 20.0, "HISS": 21.0, "r²SCAN": 18.0}}], "electron_capture": {"reaction": "Hf_Al–N_i(+2) + e⁻ → Hf_Al–N_i(+1)", "centre": "attractive", "energy_released_eV": {"HSE06": 4.42, "DD-r²SCAN": 4.97, "HISS": 5.07, "r²SCAN": 4.22}, "barrier_rests_on_an_extended_curve_in": "r²SCAN", "barrier_on_the_curves_eV": {"HSE06": "over 2.5", "DD-r²SCAN": "over 2.5", "HISS": "over 2.5", "r²SCAN": "over 2.5"}, "Marcus's_barrier_eV": {"HSE06": "over 2.5", "DD-r²SCAN": "over 2.5", "HISS": "over 2.5", "r²SCAN": "over 2.5"}, "emitted_light_eV": {"HSE06": 3.26, "DD-r²SCAN": 3.75, "HISS": 3.81, "r²SCAN": 3.15}, "its_width_at_0_K_eV": {"HSE06": 0.63, "DD-r²SCAN": 0.64, "HISS": 0.66, "r²SCAN": 0.62}, "absorbed_light_that_frees_the_carrier_eV": {"HSE06": 5.46, "DD-r²SCAN": 6.09, "HISS": 6.24}, "doubts_on_the_cross_section": "In HSE06 the capture releases over three times its relaxation energy, where one vibration gives far too little, and other routes usually take over. An attractive centre often captures much faster through its hydrogen-like states.", "direct_multiphonon_cross_section_at_300_K_cm²": {"HSE06": "under 1e-24", "DD-r²SCAN": "under 1e-24", "HISS": "under 1e-24", "r²SCAN": "under 1e-24"}, "in_HSE06": {"coupling_eV_per_u½Å": 0.09, "coupling_taken_at": "Hf_Al–N_i(+1)", "Sommerfeld_factor_at_300_K": 22.0}}, "hole_capture": {"reaction": "Hf_Al–N_i(+1) + h⁺ → Hf_Al–N_i(+2)", "centre": "repulsive", "energy_released_eV": {"HSE06": 1.17, "DD-r²SCAN": 1.67, "HISS": 1.55, "r²SCAN": 0.69}, "barrier_on_the_curves_eV": {"HSE06": 0.01, "DD-r²SCAN": 0.09, "HISS": 0.04, "r²SCAN": 0.02}, "Marcus's_barrier_eV": {"HSE06": 0.0, "DD-r²SCAN": 0.05, "HISS": 0.02, "r²SCAN": 0.02}, "emitted_light_eV": {"HSE06": 0.14, "DD-r²SCAN": 0.56, "HISS": 0.37}, "absorbed_light_that_frees_the_carrier_eV": {"HSE06": 2.33, "DD-r²SCAN": 2.89, "HISS": 2.81, "r²SCAN": 1.75}, "direct_multiphonon_cross_section_at_300_K_cm²": {"HSE06": 7e-19, "DD-r²SCAN": 1.4e-19, "HISS": 3.8e-19, "r²SCAN": 4.4e-19}, "its_range_among_the_hybrids_in_decades": 0.7, "in_HSE06": {"coupling_eV_per_u½Å": 0.0095, "coupling_taken_at": "Hf_Al–N_i(+2)", "Sommerfeld_factor_at_300_K": 0.0011, "coefficient_at_300_K_cm³_per_s": 6.5e-12, "cross_section_cm²": {"150 K": 9.2e-20, "450 K": 1.7e-18}, "its_activation_energy_near_300_K_eV": 0.06}}, "agreement_between_methods": {"the_level_lies": {"in the gap's lower half": "HSE06, DD-r²SCAN, HISS and r²SCAN"}, "the_lower_barrier_on_the_curves_is": {"the hole's": "HSE06, DD-r²SCAN, HISS and r²SCAN"}, "the_electron's_capture_is": {"inverted": "HSE06, DD-r²SCAN, HISS and r²SCAN"}, "the_hole's_capture_is": {"inverted": "HSE06, DD-r²SCAN and HISS", "not inverted": "r²SCAN"}, "range_of_λ_among_the_hybrids_as_percent_of_its_mean": 11}, "atoms_in_HSE06": {"orbital_that_takes_the_carrier": "By Löwdin's projections at x = 0.5 and one k-point, which can make like atoms differ, it has 44% on N1 (mostly p) and 26% on N2 (mostly p), and 1% on the half of the atoms that is furthest from the defect.", "bonds_and_near_distances_that_change_most_Å_from_+2_to_+1": ["N1–Hf1 2.522 → 2.260", "N2–N1 1.264 → 1.360", "N2–Al4 1.938 → 1.853", "Al3–N2 1.922 → 1.841", "N6–Hf1 2.040 → 2.113", "Al1–N1 1.930 → 1.866"], "columns": "atom | place at x = 0, in Å from the defect's middle | move to x = 1, in Å | moments at x = 0 and 1, in μB | Bader charges likewise", "nearest_atoms": ["Hf1 | -0.18 -0.11 1.24 | -0.01 0.00 -0.09 | 0.04 0.00 | 2.42 2.45", "N1 | 0.18 0.11 -1.24 | -0.08 -0.04 0.17 | 0.66 0.20 | -1.00 -1.42", "N2 | -0.60 -0.36 -2.12 | -0.04 -0.03 0.00 | 0.79 0.53 | -0.86 -1.11", "Al1 | -0.16 2.00 -1.06 | 0.02 -0.08 -0.01 | 0.05 0.03 | 2.48 2.49", "Al2 | 1.64 -1.15 -1.07 | -0.06 0.06 -0.01 | 0.05 0.03 | 2.48 2.49", "N3 | -1.87 -1.09 0.66 | -0.04 -0.02 0.02 | 0.00 0.00 | -2.27 -2.28", "N4 | 1.52 -1.12 0.79 | 0.03 -0.01 0.02 | 0.02 0.02 | -2.27 -2.28", "N5 | -0.21 1.88 0.79 | 0.01 0.03 0.02 | 0.02 0.02 | -2.27 -2.28", "N6 | -0.21 -0.13 3.28 | 0.00 0.00 -0.01 | 0.01 0.00 | -2.27 -2.33", "Al3 | -2.06 -1.20 -1.19 | 0.04 0.02 -0.01 | 0.06 0.02 | 2.48 2.49", "Al4 | -0.27 -0.16 -4.02 | 0.01 0.01 0.10 | 0.06 0.03 | 2.49 2.49"]}, "curves_in_HSE06": {"columns": "x | Q in u½Å | the cell's energy in eV above its own minimum, of Hf_Al–N_i(+2) | of Hf_Al–N_i(+1). Brackets mark a point that the curve leaves out, as one charge's electrons are changing their state there or before it, and a dash one that wasn't obtained.", "points": ["-1.85 | -3.15 | 2.572 | 6.332", "-1.33 | -2.26 | 1.383 | 4.529", "-0.85 | -1.46 | 0.591 | 3.035", "-0.41 | -0.70 | 0.138 | 1.828", "0.00 | 0.00 | 0.000 | 0.956", "0.25 | 0.43 | 0.052 | 0.549", "0.50 | 0.85 | 0.210 | 0.249", "0.75 | 1.28 | 0.473 | 0.064", "1.00 | 1.71 | 0.837 | 0.000", "1.37 | 2.34 | 1.555 | 0.149", "1.74 | 2.97 | (2.408) | 0.614", "2.11 | 3.60 | – | 1.417", "2.48 | 4.22 | – | 2.623"]}, "host_crystal": {"primitive_cell_Å": ["3.1071 0.0000 0.0000", "-1.5536 2.6908 0.0000", "0.0000 0.0000 4.9789"], "supercell_matrix": [[-4, 0, 0], [1, -2, 2], [2, 5, 0]], "nearest_image_Å": 12.4, "means_over_directions_in_r²SCAN": {"optical_permittivity": 4.24, "static_permittivity": 8.23, "mean_longitudinal_optical_phonon_meV": 113}, "masses_of_one_band_and_valley_in_HSE06": {"electron": {"density_of_states": 0.3, "harmonic_mean": 0.3}, "hole": {"density_of_states": 1.6, "harmonic_mean": 0.64}}}, "notes_on_the_results": {"notes_with_values_in_HSE06_unless_they_name_another_method": ["In the search for starts this pair at +2 lay above its separated parts at every Fermi level, so there it isn't bound, and would last only while they can't move."]}, "run_times": ["HSE06 relaxation and search for lower electronic states in our DFT code, 3 runs (161 atoms): 23 to 29 s each on one H100.", "HSE06 in our DFT code: both charges' relaxations, the points of both curves, and the searches for lower electronic states (161 atoms): 141 s on one H100.", "HSE06 relaxation of the perfect supercell, and band edges in the primitive cell, in our DFT code (160 atoms): 16 s on one H200.", "HSE06 electron–phonon couplings with the band edges in our DFT code (161 atoms): 97 s on one H100.", "DD-r²SCAN in our DFT code: both charges' relaxations, the points of both curves, and the searches for lower electronic states (161 atoms): 178 s on one H100.", "DD-r²SCAN relaxation of the perfect supercell, and band edges in the primitive cell, in our DFT code (160 atoms): 17 s on one H200.", "HISS in our DFT code: both charges' relaxations, the points of both curves, and the searches for lower electronic states (161 atoms): 203 s on one H100.", "HISS relaxation of the perfect supercell, and band edges in the primitive cell, in our DFT code (160 atoms): 34 s on one H200.", "r²SCAN in our DFT code: both charges' relaxations, the points of both curves, and the searches for lower electronic states (161 atoms): 826 s on 32 vCPUs (AMD EPYC 9755).", "r²SCAN relaxation of the perfect supercell, and band edges in the primitive cell, in our DFT code (160 atoms): 12 s on one H200."]}